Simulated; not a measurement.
{"formula": "FeBO3", "space_group": "R-3c", "property": "the electronic and static permittivities, Born charges and optical vibrations at Γ", "method": {"name": "the dielectric response, starting from the crystal as relaxed in HSEsol", "program": "our DFT code", "run_in": "HSEsol", "as_run": ["Our DFT code calculated the response to a field and the vibrations at Γ by perturbation theory in HSEsol, for the relaxed crystal, in its magnetic order. The force constants come from a coarser k-mesh than usual, on which soft polar vibrations come out too soft."], "by_quantity": ["birefringence: HSEsol, of the electrons alone, at long wavelengths; in size", "refractive index: HSEsol, of the electrons alone, at long wavelengths"], "in_general": "Perturbation theory gives the electronic permittivity and, except in most magnets, the Born charges. Where it can't take the ground state's functional, another stands in. Harmonic vibrations give the ions' part. Against measurements, r²SCAN's electronic permittivity was typically 5% off (HSE06's 2%), at worst 31% high or 66% low, and the top frequency 3%. Across 120 crystals, r²SCAN's static permittivity was typically 4% off below 20, and 21% above. Our DFT code gives the electrons' response and force constants. A repeat uses VASP. Our own scripts take slopes where runs give only forces or Berry phases, impose symmetry and sum rules, find the modes, and apply Gonze and Lee's formulas."}, "caution": "Some of these results are doubtful; see the notes after them.", "values": {"electronic_permittivity": 4.48, "static_permittivity": 14.2, "refractive_index": 2.117, "birefringence": 0.062, "lowest_optical_vibration_at_Γ_in_cm⁻¹": 224, "highest_vibration_at_Γ_without_the_longitudinal_shift_in_cm⁻¹": 1261, "highest_vibration_at_Γ_with_the_longitudinal_shift_in_cm⁻¹": 1408}, "structure": {"cell": {"a": 4.591, "c": 14.35}, "sites": [["Fe", "6b", 0, 0, 0], ["B", "6a", 0, 0, 0.25], ["O", "18e", 0.2986, 0, 0.25]], "relaxed_in": "HSEsol", "starting_structure": "a measured one from the Crystallography Open Database"}, "notes_on_the_results": {"notes": ["Our DFT code calculated the response to a field and the vibrations at Γ by perturbation theory in HSEsol, for the relaxed crystal, in its magnetic order. The force constants come from a coarser k-mesh than usual, on which soft polar vibrations come out too soft.", "Electronic permittivity ε∞, with the ions held: 4.57 in the plane of a and b and 4.31 along c, with a mean of 4.48. Well below the gap and above the vibrations, the mean gives a refractive index of 2.117, and the birefringence is 0.062, with the lower index for a field along c.", "Born charges in e, as means over directions: Fe +4.00, B +2.48 (principal values +1.02, +3.21 and +3.21), O −2.16 (principal values −2.79, −2.56 and −1.13).", "Static permittivity, with the ions free and the cell held: 13.8 in the plane of a and b and 15.2 along c, with a mean of 14.2. Of the 9.75 that the ions add to the mean, 3.20 comes from the vibration at 349 cm⁻¹ (kinetic energy 62% O and 33% Fe), 2.87 from that at 235 cm⁻¹ (49% O and 45% Fe) and 1.18 from that at 224 cm⁻¹ (69% Fe and 30% O). The polar vibrations' mean frequency, weighted by what each adds and taken over inverse squares, is 289 cm⁻¹.", "Optical vibrations at Γ, without the longitudinal shift, run from 224 to 1261 cm⁻¹, and number 27. The lowest one's kinetic energy is 69% Fe and 30% O, and the highest one's 76% B and 24% O. With the field that a long polar wave brings, the highest frequency in any direction is 1408 cm⁻¹, and that vibration's kinetic energy is 70% B and 30% O."]}, "run_times": {"this_calculation": ["Our DFT code, HSEsol DFPT Γ-point phonons with their ground state (10 atoms, 4×4×4 k-mesh, spin-polarised): 20 min on 16 vCPUs (Intel Xeon).", "Our DFT code, HSEsol single point (10 atoms, 4×4×4 k-mesh, spin-polarised): 22 s on 16 vCPUs (AMD EPYC).", "Our DFT code, HSEsol DFPT permittivity and Born charges with their ground state (10 atoms, 4×4×4 k-mesh, 4×4×4 k-mesh for the field's response in a reduced basis, 3×3×3 k-mesh for the exact exchange in that response, spin-polarised): 7.6 min on 16 vCPUs (AMD EPYC).", "Together these used 7.3 vCPU-hours."]}}